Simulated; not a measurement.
{"formula": "Ag3GeF7", "space_group": "Cm", "property": "piezoelectric response", "method": {"name": "r²SCAN, from the Berry phases and stresses of strained cells, the Born charges and the vibrations at Γ, at 0 K", "program": "dft", "known_error": "In our tests of r²SCAN on three crystals like wurtzite, d₃₃ was 2 to 20% from the measured one, and a soft crystal's coefficients, or those whose electrons' and atoms' parts largely cancel, can be much further off."}, "notes": ["The coefficients are the independent ones of one domain, in Voigt's notation, with x along a and y in the plane of a and b. e is for a held strain, and d for a free crystal. Both change sign in the inverted crystal.", "The remaining notes are on the crystal's structure and ground state.", "r²SCAN puts Cu's and Ag's filled d levels too high, so such a compound's gap is typically 1 to 2 eV too narrow, and can close."], "caution": "Some of these results are doubtful; see the notes after them.", "values": {"largest_longitudinal_e_C_per_m2": 0.61, "largest_longitudinal_d_pC_per_N": null, "largest_shear_d_pC_per_N": null, "size_of_hydrostatic_d_pC_per_N": null, "largest_longitudinal_g_mV_m_per_N": null, "largest_thickness_coupling_k2_percent": 6.9, "largest_shear_thickness_coupling_k2_percent": null, "largest_clamped_film_e31f_C_per_m2": 1.4, "largest_harvesting_figure_GPa": null, "e_C_per_m2": {"e11": -0.45, "e12": 0.08, "e13": 0.28, "e15": -0.14, "e24": 0.83, "e26": -0.36, "e31": -0.33, "e32": -0.06, "e33": -0.5, "e35": 0.1}, "d_pC_per_N": null, "elastic_constants_GPa": {"C11": 46.1, "C12": 38.7, "C13": 42.1, "C22": 67.9, "C23": 53.1, "C33": 69.3, "C44": 6.0, "C55": 17.3, "C66": 12.8, "C15": 8.7, "C25": -9.3, "C35": -7.9, "C46": -4.2}}, "structure": {"cell": {"a": 7.933, "b": 7.545, "c": 5.74, "beta": 116.8}, "sites": [["Ag", "2a", 0, 0, 0], ["Ag", "4b", 0.0199, 0.2334, 0.4023], ["Ge", "2a", 0.5078, 0, 0.9138], ["F", "2a", -0.0115, 0, 0.6073], ["F", "2a", 0.3855, 0, 0.1173], ["F", "2a", 0.6434, 0, 0.7306], ["F", "4b", 0.1632, 0.3291, 0.1262], ["F", "4b", 0.359, 0.1709, 0.7092]], "relaxed_in": "r²SCAN", "starting_structure": "a calculated one from the Alexandria database"}, "ground_state": {"method": "r²SCAN", "program": "dft", "energy_above_hull_meV_per_atom": 26, "magnetic_order": "none"}, "notes_on_the_results": {"notes": ["The longitudinal e is largest in size along (x, y, z) = (−0.36, 0.00, 0.93), at −0.61 C/m². Of that, +0.01 comes from the electrons with the atoms held, and −0.62 from the atoms' shifts.", "A plate's most nearly longitudinal thickness vibration has a coupling k² of up to 6.9%, with the plate's normal along (x, y, z) = (−0.36, 0.00, 0.93). Along it, the static permittivity with the cell held is 7.2, and the stiffness against stretching is 78 GPa. A shear thickness vibration's k² is too unsure to count as a result, since a small error in the forces would change it by more than a quarter.", "In a film that its substrate holds in the plane, the transverse coefficient e₃₁,f, which is the charge on its faces for a stretch in the plane, is up to 1.40 C/m² in size, with the film's normal along (x, y, z) = (−0.26, 0.85, 0.45). With that normal, e₃₁,f is −1.40 C/m² for a stretch along (x, y, z) = (−0.29, −0.51, 0.81), against −0.17 for one across that. Of the −1.40, +0.14 comes from the electrons with the atoms held, and −1.54 from the atoms' shifts, to which the vibration at 38 cm⁻¹ (54% F and 43% Ag, by kinetic energy) gives −1.15. Its square over the permittivity is too unsure to count as a result, since a small error in the forces would change that by more than a quarter.", "The strain coefficients d are too unsure to count one by one, since together they would change by more than a quarter with C₁₁, C₂₂, … C₆₆ each 1 GPa stiffer and the vibrations stiffer by their likely error. Most of that change comes from the vibrations, the lowest of which is at 38 cm⁻¹. So stiffened, the largest longitudinal d would be 44.2 pC/N, a plate's largest voltage coefficient g would be 420 mV m/N and the largest shear coefficient would be 79.7 pC/N. The hydrostatic coefficient is too unsure to count as a result, since a small error in the forces would change it by more than a quarter.", "Those oversensitive figures came out as follows: the shear k² 36.5%, e₃₁,f²/ε 19.5 GPa, the largest longitudinal d 77.8 pC/N, a plate's largest g 623.2 mV m/N, the largest shear coefficient 154.7 pC/N and the hydrostatic coefficient 17.3 pC/N.", "The remaining notes are on the crystal's structure and ground state.", "The crystal's relaxation moved far from the starting structure."]}, "run_times": {"this_property": ["r²SCAN DFPT Γ-point phonons, permittivity and Born charges with their ground state (11 atoms, 100 k-points, further k-points of its own for the field's response): 59 s on 16 vCPUs (AMD EPYC).", "r²SCAN single point with Berry-phase polarisation, 5 runs (11 atoms, 6×6×6 k-mesh): 23 to 29 s each on 4 vCPUs (AMD EPYC), summing to 2.1 min.", "r²SCAN single point with Berry-phase polarisation, 4 runs (11 atoms, 6×6×6 k-mesh): 12 to 16 s each on 16 vCPUs (AMD EPYC), summing to 57 s.", "Together these used 39 vCPU-minutes."]}}